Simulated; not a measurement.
{"formula": "N2S3O", "space_group": "Cc", "property": "spin–orbit splittings at the band edges", "method": {"name": "r²SCAN with spin–orbit coupling", "program": "dft", "known_error": "In our tests on 11 semiconductors with no atom heavier than tellurium, r²SCAN's split-off energies were typically 5% under the measured ones (in Carrier and Wei, arXiv:cond-mat/0403409), while its gaps are usually too narrow, and its spin splittings have had only one test against measurement (Sakano et al., arXiv:1205.3005)."}, "notes": ["The bands, and so the gap, were made self-consistent with spin–orbit coupling, with no atom moved.", "Coordinates of k are in the reciprocal axes of the conventional cell.", "The remaining notes are on the crystal's structure and ground state.", "In a crystal of molecules, the gap in r²SCAN+rVV10 was typically 35 to 45% narrower than by G₀W₀ in our tests."], "values": {"r²SCAN_gap_without_the_coupling_eV": 2.33, "r²SCAN_gap_with_the_coupling_eV": 2.33, "valence_top_at": "near k = (0.01, 0.88, −0.01)", "conduction_bottom_at": "near k = (0.11, 0, 0.06)", "valence_spin_splitting_meV": 8, "valence_spin_splitting_coefficient_α_eV_Å": 0.06, "conduction_spin_splitting_meV": 3, "conduction_spin_splitting_coefficient_α_eV_Å": "under 0.05"}, "structure": {"cell": {"a": 7.597, "b": 9.022, "c": 7.106, "beta": 116.94}, "sites": [["N", "4a", 0, 0.1117, 0], ["N", "4a", 0.2435, 0.2828, 0.951], ["S", "4a", 0.1346, 0.4166, 0.014], ["S", "4a", 0.1475, 0.1223, 0.9026], ["S", "4a", 0.4761, 0.2468, 0.6272], ["O", "4a", 0.4749, 0.0199, 0.3193]], "relaxed_in": "r²SCAN+rVV10", "starting_structure": "a measured one from the Crystallography Open Database"}, "ground_state": {"method": "r²SCAN+rVV10", "program": "dft", "energy_above_hull_meV_per_atom": 386, "magnetic_order": "none"}, "notes_on_the_results": {"notes": ["Without the coupling, neither edge is a threefold level that lies clear of the other bands, so no split-off energy is given.", "Spins at the valence edge: the band's two branches lie 7.8 meV apart. The edge lies 0.088 Å⁻¹ from the zone-boundary point k = (0, 1, 0), where time reversal makes them meet, and 3.8 meV higher than the band there. Near that point they part by 2αk, with a linear coefficient α of 0.06 eV Å along [0 1 0] and next to nothing across it. The spins keep mostly to one axis, along [1 0 −2]. Their component along it makes up 98% of their squared length, with each direction of k weighted by its splitting squared. Rashba's pattern makes up 58% of the spins' squared length, with the same weights.", "Spins at the conduction edge: the band's two branches lie 2.8 meV apart. The edge lies 0.137 Å⁻¹ from Γ, where time reversal makes them meet, and 1.1 meV lower than the band there. Near Γ they have no splitting that is linear in k, or one with a coefficient under 0.05 eV Å. The fit gives about 0.010, which is too small to be resolved here."]}, "run_times": {"this_property": ["r²SCAN single point, 2 runs (12 atoms): 5 s (45 k-points) and 19 s (180 k-points) on 4 vCPUs.", "r²SCAN single point with band energies, 2 runs (12 atoms, 45 k-points): 14 s (bands at 29 k-points) and 22 s (bands at 116 k-points) on 4 vCPUs (Intel Xeon 6975P-C).", "r²SCAN+SOC single point with band energies (12 atoms, 45 k-points, with a search for the band edges over many further k-points): 57 s on 16 vCPUs (Intel Xeon).", "Together these used 19 vCPU-minutes."]}}